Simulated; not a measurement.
{"capacitor": "A film of polar (Pca2₁) HfO₂ (001), 8 cation planes thick, at the polar bulk's lattice, between Mo(110) electrodes, with 1/2 O added for each outermost cation at the top face", "model": "It's a periodic stack at 0 K, which starts as one domain with abrupt, coherent interfaces, though the search may move their outermost anions. One slab of the electrode joins the film's top to the next image's bottom, which shorts the capacitor. The cell's area is 78.5 Å², each plane has 6 of the film's cations, and the electrodes are strained onto it. Unless a change is named, the film starts stoichiometric, with each face ending in half of a plane of O, one for each outermost cation. Polarisation is counted from the cubic fluorite's, with every O kept between its two planes of cations.", "method": "Plane-wave PAW DFT in VASP 6.6.1 at 520 eV, with 2 irreducible k-points, Gaussian smearing of 0.15 eV and no spin. For each face the learned potential PET-MAD proposed structures, from a basin-hopping search of the registry and the outermost atoms' places, at one orientation of the electrode. Where it found several low ones, they were ranked by three DFT steps each, in a film of 6 cation planes whose middle was held as in the bulk. The whole stack's atoms and its third cell vector were then relaxed in r²SCAN+rVV10, with PET-MAD proposing the steps. Every other method is a single point on that structure. A barrier is the distance from the Fermi level to the film's band edge, extrapolated to its outermost cations along the straight line of the electrostatic potential at its middle's atoms, whose slope is the field. In a polar (001) fluorite that line is fitted with a tail from each face, which falls to 31% a plane, so its field is the one that the middle would have without the faces' distortions. r²SCAN+rVV10's edges are those of a crystal that repeats the film's middle, on a Γ-centred mesh and without spin–orbit coupling. Each other method's edges are those, moved by its difference from r²SCAN+rVV10 in the bulk. r²SCAN+rVV10, PBEsol, LDA and RPBE, whose gaps are too small, are each self-consistent in the whole stack, as is TASK, whose gap is wider. The values with HSE06's edges keep r²SCAN+rVV10's potential and Fermi level in the stack. The polarisation is the Berry phase of the crystal that repeats the middle, and the displacement field adds the electrons' response to the film's field, by PBEsol's optical permittivity. A layer's offset is null where it lacks a fifth or more of the bulk's anions. A contact is a pair within 1.2 times the sum of its covalent radii, and isn't a bond where anions lie between two metals.", "known_errors": "These ideal interfaces miss our marks against measured ones, which are rough, oxidised and full of defects. Our 52 barriers with HSE06's edges are a mean of 0.6 eV (28%) off, counting three that we couldn't calculate as wholly wrong, and their changes between electrodes 0.47 eV (94%), with 71% of signs right. In GaN the Fermi level always came out too near the valence band, by up to 1.2 eV. In our own tests, HSE06 in the whole stack differed from its edges alone by a mean of 0.15 eV, and by up to 0.7 (25%). An electrode twice as thick moved two stacks' barriers by up to 0.07 eV (3%), and Quantum ESPRESSO matched VASP's PBEsol barriers to a mean of 0.01 eV (under 1%). The barriers' changes on switching also miss our mark. Eight are a mean of 0.7 eV (130%) from measured ones, which is worse than guessing no change. SrRuO₃'s screening length on BaTiO₃ is 2.1 and 3.4 times two measured ones. An electrode twice as thick moved two stacks' changes by 0.05 eV (14 and 10%). The four built-in voltages that we checked against measurements were a mean of 1.3 V (about 190%) off, and two had the wrong sign. These energies have no measured values to be checked against. Faces of nearly the same energy can have very different barriers, and the search can miss a lower one. Between HfO₂, Hf₀.₅Zr₀.₅O₂ and ZrO₂ on one electrode, beyond the usual shift between those films, 30% of the barriers differed by over 0.25 eV (14% of their mean), and the worst by 2.5 eV, which can reverse the change on switching. So such a difference may come from the face that was found, and not from the film or electrode.", "numerical_checks": {"polarised_upwards": "The relaxation took 5 DFT points, and left a largest force of 0.023 eV/Å. With the faces' tails fitted, r²SCAN+rVV10's voltage across the film, as the top's barrier less the bottom's, is -0.18 V, where a plain line gives -0.24. A single point with spin ended with no moment over 0.05 µB. A finer k-mesh moves PBEsol's barriers by up to 0.008 eV (0.2% of its gap), and the voltage across the film from -0.135 to -0.148 V (by 10%).", "polarised_downwards": "The relaxation took 13 DFT points, and left a largest force of 0.030 eV/Å. With the faces' tails fitted, r²SCAN+rVV10's voltage across the film, as the top's barrier less the bottom's, is -0.62 V, where a plain line gives -0.41. A single point with spin ended with no moment over 0.05 µB. A finer k-mesh moves PBEsol's barriers by up to 0.023 eV (0.5% of its gap), and the voltage across the film from -0.596 to -0.613 V (by 3%)."}, "the_film's_bulk": {"lattice": "stress-free", "atoms_in_its_cell": 12, "that_cell's_r²SCAN+rVV10_edges_A": [5.221, 5.012, 5.035], "angles_deg": [90.0, 90.0, 90.0], "gaps_eV": {"r²SCAN+rVV10": 4.95, "PBEsol": 4.36, "LDA": 4.28, "RPBE": 4.54, "TASK": 5.82, "HSE06": 6.12}, "the_polar_phase's_r²SCAN+rVV10_polarisation_across_the_film_uC_per_cm2": 54.8, "its_PBEsol_optical_permittivity": 5.0}, "the_electrodes": {"crystal": "bcc Mo", "face": "Mo(110)", "r²SCAN+rVV10_bulk_a_b_c_A": [3.14, 3.14, 3.14], "principal_strains_to_fit_the_film_percent": [2.1, 0.3], "atomic_planes": 5, "atoms_in_its_first_plane": {"Mo": 11}}, "on_switching": {"about": "Each polarity has its own lowest interfaces, so these include any change in their bonding or registry, which a real electrode may not follow. The effective screening length is ε₀ times the barrier's change over the displacement field's, and is negative where that bonding outweighs the imperfect screening.", "the_bottom_electrode": {"electron_barrier_with_the_polarisation_pointing_away_less_towards_it_eV": {"r²SCAN+rVV10": -0.55, "PBEsol": -0.53, "LDA": -0.51, "RPBE": -0.53, "TASK": -0.59, "the_methods_agree_in_sign": "yes", "PBEsol_on_a_finer_k-mesh": -0.55}, "r²SCAN+rVV10_effective_screening_length_A": -0.043}, "the_top_electrode": {"electron_barrier_with_the_polarisation_pointing_away_less_towards_it_eV": {"r²SCAN+rVV10": 0.11, "PBEsol": 0.07, "LDA": 0.05, "RPBE": 0.08, "TASK": 0.16, "the_methods_agree_in_sign": "too close to tell", "PBEsol_on_a_finer_k-mesh": 0.08}, "r²SCAN+rVV10_effective_screening_length_A": 0.008}, "built-in_voltage_as_the_top's_electron_barrier_less_the_bottom's_interpolated_to_no_displacement_field_V": {"r²SCAN+rVV10": -0.38, "PBEsol": -0.35, "LDA": -0.34, "RPBE": -0.35, "TASK": -0.41, "the_methods_agree_in_sign": "yes"}, "mean_of_the_two_electron_barriers_upwards_less_downwards_eV": {"r²SCAN+rVV10": -0.33, "PBEsol": -0.3, "LDA": -0.28, "RPBE": -0.3, "TASK": -0.37, "the_methods_agree_in_sign": "yes"}, "energy_polarised_upwards_less_downwards_J_per_m2": {"r²SCAN+rVV10": -0.01, "PBEsol": -0.02, "LDA": -0.02, "RPBE": -0.03, "the_methods_agree_in_sign": "too close to tell", "PBEsol_on_a_finer_k-mesh": -0.01}, "r²SCAN+rVV10_voltage_on_the_top_electrode_that_would_make_both_equally_stable_to_first_order_V": 0.01}, "what_the_change_does": {"about": "These are against the same capacitor with no change. The changed face was searched afresh, so they include any change in its reconstruction or registry, which can outweigh a small change's own effect. The O comes from O₂ at 0 K, with no zero-point energy or correction of the molecule's binding.", "without_the_change": "It stays polar, with 105% of the bulk's polarisation across its middle.", "polarised_upwards": {"outcome": "It stays polar, with 96% of the bulk's polarisation across its middle.", "shift_of_the_top's_electron_barrier_eV": {"r²SCAN+rVV10": -0.71, "PBEsol": -0.65, "LDA": -0.64, "RPBE": -0.66, "TASK": -0.78, "the_methods_agree_in_sign": "yes"}, "energy_of_the_change_eV_for_each_atom_added": {"r²SCAN+rVV10": -4.38, "PBEsol": -4.06, "LDA": -4.53, "RPBE": -3.55, "the_methods_agree_in_sign": "yes", "PBEsol_on_a_finer_k-mesh": -4.07}}, "polarised_downwards": {"outcome": "It stays polar, with 109% of the bulk's polarisation across its middle.", "shift_of_the_top's_electron_barrier_eV": {"r²SCAN+rVV10": -0.17, "PBEsol": -0.15, "LDA": -0.17, "RPBE": -0.16, "TASK": -0.16, "the_methods_agree_in_sign": "yes"}, "energy_of_the_change_eV_for_each_atom_added": {"r²SCAN+rVV10": -4.36, "PBEsol": -4.03, "LDA": -4.5, "RPBE": -3.51, "the_methods_agree_in_sign": "yes", "PBEsol_on_a_finer_k-mesh": -4.06}}}, "polarised_upwards": {"outcome": "It stays polar, with 96% of the bulk's polarisation across its middle.", "between_the_outermost_cation_planes_A": 17.59, "barriers_at_the_bottom_and_top_eV": {"HSE06's edges on r²SCAN+rVV10's line-up": {"for_electrons": [2.26, 2.08], "for_holes": [3.86, 4.04]}, "r²SCAN+rVV10": {"for_electrons": [1.84, 1.66], "for_holes": [3.11, 3.29]}, "PBEsol": {"for_electrons": [1.57, 1.43], "for_holes": [2.8, 2.93]}, "LDA": {"for_electrons": [1.49, 1.36], "for_holes": [2.79, 2.92]}, "RPBE": {"for_electrons": [1.69, 1.55], "for_holes": [2.85, 3.0]}, "TASK": {"for_electrons": [2.29, 2.08], "for_holes": [3.53, 3.74]}, "PBEsol_on_a_finer_k-mesh": {"for_electrons": [1.58, 1.43], "for_holes": [2.79, 2.94]}}, "upward_field_in_the_film_MV_per_cm": {"r²SCAN+rVV10": -1.0, "PBEsol": -0.8, "LDA": -0.7, "RPBE": -0.8, "TASK": -1.2}, "r²SCAN+rVV10_in_the_middle": {"upward_polarisation_of_its_structure_at_no_field_uC_per_cm2": 52.9, "upward_displacement_field_uC_per_cm2": 52.5, "strain_across_the_film_percent": 0.0}, "r²SCAN+rVV10_cation_planes_from_the_bottom": {"height_A": [0.0, 2.49, 5.02, 7.54, 10.06, 12.58, 15.1, 17.59], "cations'_offset_above_their_layer's_anions_A": [null, 0.26, 0.28, 0.28, 0.28, 0.28, 0.28, 0.27], "that_offset_in_the_bulk_A": [0.29, 0.29, 0.29, 0.29, 0.29, 0.29, 0.29, 0.29], "states_at_the_Fermi_level_per_eV_and_cation": [0.094, 0.0055, 0.0003, 2.2e-05, 3.2e-05, 0.00045, 0.0058, 0.086], "cations'_mean_Bader_charge_e": [2.44, 2.66, 2.66, 2.66, 2.66, 2.66, 2.65, 2.49]}, "r²SCAN+rVV10_interfaces": {"bottom": {"outermost_cations_to_the_electrode's_first_plane_A": 2.78, "that_plane's_buckling_A": 0.29, "outermost_non-metals'_heights_beyond_those_cations_A": {"O": [1.12, 1.17, 1.2, 1.31, 1.33, 1.46]}, "contacts_from_the_film_to_the_electrode": [{"pair": "O–Mo", "per_nm2": 19.1, "shortest_and_mean_A": [2.07, 2.19]}, {"pair": "Hf–Mo", "per_nm2": 28.0, "shortest_and_mean_A": [2.92, 3.42]}], "Bader_charge_of_the_electrode's_nearer_half_e_per_nm2": 3.03, "outermost_non-metals'_mean_Bader_charges_e": {"O": -1.24}, "search": "PET-MAD relaxed 192 structures, and DFT tried 4. In J/m² over the chosen one they had 0.00, 0.05, 0.14, 0.19 in r²SCAN+rVV10, roughly, and 0.00, 0.03, 0.08, 0.10 on PET-MAD."}, "top": {"outermost_cations_to_the_electrode's_first_plane_A": 2.77, "that_plane's_buckling_A": 0.28, "outermost_non-metals'_heights_beyond_those_cations_A": {"O": [0.45, 0.49, 0.69, 0.92, 0.96, 0.99, 1.02, 1.07, 1.1]}, "contacts_from_the_film_to_the_electrode": [{"pair": "O–Mo", "per_nm2": 17.8, "shortest_and_mean_A": [2.0, 2.2]}, {"pair": "Hf–Mo", "per_nm2": 26.7, "shortest_and_mean_A": [2.9, 3.37]}], "Bader_charge_of_the_electrode's_nearer_half_e_per_nm2": 3.41, "outermost_non-metals'_mean_Bader_charges_e": {"O": -1.26}, "search": "PET-MAD relaxed 192 structures, and DFT tried 4. In J/m² over the chosen one they had 0.10, 0.00, 0.02, 0.13 in r²SCAN+rVV10, roughly, and -0.03, 0.00, 0.04, 0.07 on PET-MAD."}}, "r²SCAN+rVV10_structure": {"formula": "O99Hf48Mo55", "cell_A": [[5.221, 0.0, 0.0], [0.0, 15.035, 0.0], [-1.106, -3.913, 31.834]], "only_these_atoms_are_printed": "those from 0.7 Å inside the outermost cations' planes to 3.7 Å outside", "atoms_x_y_z_A": "Mo 3.37 3.06 -2.94; Mo 0.64 4.57 -2.93; Mo 2.08 11.31 -2.88; Mo 3.85 0.52 -2.84; Mo 4.88 10.00 -2.82; Mo 2.40 8.51 -2.73; Mo 0.95 1.77 -2.72; Mo 1.52 14.26 -2.72; Mo 2.96 5.79 -2.68; Mo 5.15 7.10 -2.66; Mo 4.33 12.61 -2.66; O 1.31 9.95 -1.46; O 3.35 14.14 -1.33; O 4.08 8.70 -1.31; O 0.72 3.36 -1.20; O 3.28 4.21 -1.17; O 0.64 13.30 -1.12; Hf 5.03 4.90 -0.06; Hf 5.04 14.98 -0.02; Hf 2.41 2.64 -0.02; Hf 2.43 12.64 -0.02; Hf 2.58 7.55 0.03; Hf 5.09 10.00 0.10; O 0.81 6.60 0.61; Hf 0.22 12.58 17.43; Hf 0.11 2.52 17.57; Hf 2.70 15.03 17.60; Hf 2.83 10.06 17.60; Hf 2.77 4.92 17.66; Hf 0.08 7.58 17.69; O 1.96 1.80 18.04; O 4.55 0.72 18.08; O 3.73 6.55 18.29; O 1.35 11.10 18.51; O 4.38 4.02 18.55; O 1.20 6.08 18.58; O 4.42 9.30 18.62; O 3.96 11.98 18.66; O 1.30 13.77 18.70; Mo 0.54 9.99 20.20; Mo 1.84 2.09 20.23; Mo 4.54 0.64 20.26; Mo 1.29 4.74 20.34; Mo 2.72 11.56 20.36; Mo 5.02 12.99 20.38; Mo 3.40 8.73 20.40; Mo 1.07 7.43 20.41; Mo 4.11 3.34 20.42; Mo 2.21 14.36 20.48; Mo 3.75 6.16 20.48"}}, "polarised_downwards": {"outcome": "It stays polar, with 109% of the bulk's polarisation across its middle.", "between_the_outermost_cation_planes_A": 17.52, "barriers_at_the_bottom_and_top_eV": {"HSE06's edges on r²SCAN+rVV10's line-up": {"for_electrons": [2.81, 2.19], "for_holes": [3.35, 3.98]}, "r²SCAN+rVV10": {"for_electrons": [2.39, 1.77], "for_holes": [2.61, 3.23]}, "PBEsol": {"for_electrons": [2.1, 1.5], "for_holes": [2.31, 2.91]}, "LDA": {"for_electrons": [2.0, 1.41], "for_holes": [2.33, 2.92]}, "RPBE": {"for_electrons": [2.22, 1.63], "for_holes": [2.37, 2.96]}, "TASK": {"for_electrons": [2.88, 2.24], "for_holes": [2.99, 3.62]}, "PBEsol_on_a_finer_k-mesh": {"for_electrons": [2.12, 1.51], "for_holes": [2.29, 2.9]}}, "upward_field_in_the_film_MV_per_cm": {"r²SCAN+rVV10": -3.6, "PBEsol": -3.4, "LDA": -3.4, "RPBE": -3.4, "TASK": -3.6}, "r²SCAN+rVV10_in_the_middle": {"upward_polarisation_of_its_structure_at_no_field_uC_per_cm2": -59.5, "upward_displacement_field_uC_per_cm2": -61.1, "strain_across_the_film_percent": -0.3}, "r²SCAN+rVV10_cation_planes_from_the_bottom": {"height_A": [0.0, 2.47, 4.97, 7.47, 9.99, 12.5, 15.02, 17.52], "cations'_offset_above_their_layer's_anions_A": [null, -0.32, -0.32, -0.31, -0.31, -0.31, -0.3, -0.33], "that_offset_in_the_bulk_A": [-0.29, -0.29, -0.29, -0.29, -0.29, -0.29, -0.29, -0.29], "states_at_the_Fermi_level_per_eV_and_cation": [0.18, 0.0074, 0.0006, 4.2e-05, 1.6e-05, 0.0002, 0.0034, 0.056], "cations'_mean_Bader_charge_e": [2.29, 2.65, 2.66, 2.66, 2.65, 2.65, 2.65, 2.58]}, "r²SCAN+rVV10_interfaces": {"bottom": {"outermost_cations_to_the_electrode's_first_plane_A": 2.57, "that_plane's_buckling_A": 0.39, "outermost_non-metals'_heights_beyond_those_cations_A": {"O": [0.25, 0.27, 0.43, 0.46, 0.51, 0.84]}, "contacts_from_the_film_to_the_electrode": [{"pair": "O–Mo", "per_nm2": 8.9, "shortest_and_mean_A": [2.06, 2.14]}, {"pair": "Hf–Mo", "per_nm2": 28.0, "shortest_and_mean_A": [2.81, 3.22]}], "Bader_charge_of_the_electrode's_nearer_half_e_per_nm2": -0.3, "outermost_non-metals'_mean_Bader_charges_e": {"O": -1.26}, "search": "PET-MAD relaxed 192 structures, and DFT tried 4. In J/m² over the chosen one they had 0.02, 0.00, 0.07, 0.08 in r²SCAN+rVV10, roughly, and -0.02, 0.00, 0.01, 0.01 on PET-MAD."}, "top": {"outermost_cations_to_the_electrode's_first_plane_A": 3.03, "that_plane's_buckling_A": 0.34, "outermost_non-metals'_heights_beyond_those_cations_A": {"O": [1.26, 1.27, 1.29, 1.3, 1.58, 1.68, 1.73, 1.78, 1.79]}, "contacts_from_the_film_to_the_electrode": [{"pair": "O–Mo", "per_nm2": 29.3, "shortest_and_mean_A": [2.05, 2.18]}, {"pair": "Hf–Mo", "per_nm2": 22.9, "shortest_and_mean_A": [3.04, 3.52]}], "Bader_charge_of_the_electrode's_nearer_half_e_per_nm2": 6.73, "outermost_non-metals'_mean_Bader_charges_e": {"O": -1.22}, "search": "PET-MAD relaxed 192 structures, and DFT tried 3. In J/m² over the chosen one they had 0.00, 0.17, 0.28 in r²SCAN+rVV10, roughly, and 0.00, 0.16, 0.27 on PET-MAD."}}, "r²SCAN+rVV10_structure": {"formula": "O99Hf48Mo55", "cell_A": [[5.221, 0.0, 0.0], [0.0, 15.035, 0.0], [1.515, 3.511, 31.832]], "only_these_atoms_are_printed": "those from 0.7 Å inside the outermost cations' planes to 3.7 Å outside", "atoms_x_y_z_A": "Mo 4.95 11.91 -2.77; Mo 2.58 10.59 -2.73; Mo 1.14 3.75 -2.63; Mo 1.52 1.02 -2.61; Mo 0.79 6.49 -2.60; Mo 3.69 5.12 -2.57; Mo 3.82 2.36 -2.56; Mo 1.98 13.26 -2.52; Mo 4.46 14.75 -2.45; Mo 0.34 9.32 -2.41; Mo 3.07 7.77 -2.38; O 3.71 3.70 -0.84; O 1.07 3.87 -0.51; O 1.84 13.27 -0.46; O 4.39 14.31 -0.43; O 0.51 9.28 -0.27; O 3.14 8.05 -0.25; Hf 2.45 5.19 -0.05; Hf 5.12 2.37 -0.02; Hf 5.19 12.52 0.01; Hf 2.53 0.05 0.01; Hf 5.07 7.41 0.01; Hf 2.46 9.93 0.04; O 4.48 13.43 16.82; O 1.94 4.01 16.83; O 1.91 9.06 16.84; O 4.52 3.32 16.84; Hf 2.72 12.44 17.43; Hf 0.30 4.99 17.45; Hf 0.22 10.04 17.55; Hf 2.82 7.42 17.55; Hf 0.14 0.12 17.56; Hf 2.77 2.26 17.56; O 3.82 0.88 18.77; O 1.48 11.25 18.79; O 1.18 1.63 18.80; O 1.69 6.15 18.82; O 4.00 9.96 19.10; O 4.19 7.16 19.19; O 4.81 4.45 19.25; O 0.64 14.07 19.30; O 3.46 12.72 19.30; Mo 2.01 9.83 20.34; Mo 0.91 3.09 20.42; Mo 5.01 8.67 20.46; Mo 1.67 12.61 20.52; Mo 0.27 5.94 20.53; Mo 3.13 4.22 20.54; Mo 2.54 7.17 20.56; Mo 4.50 11.33 20.61; Mo 4.14 14.13 20.62; Mo 3.65 1.74 20.67; Mo 1.26 0.47 20.68"}}, "run_times": ["r²SCAN+rVV10 relaxation of the film's bulk crystal in VASP (12 atoms): 678 s on 32 vCPUs (AMD EPYC).", "r²SCAN+rVV10, PBEsol, LDA, RPBE, TASK band edges of the film's bulk crystal in VASP (12 atoms): 100 s on 32 vCPUs (AMD EPYC).", "HSE06 band edges of the film's bulk crystal in VASP (12 atoms): 1,671 s on 32 vCPUs (AMD EPYC).", "r²SCAN+rVV10 Berry phases and PBEsol optical permittivity of the film's bulk crystal in VASP (12 atoms): 1,045 s on 32 vCPUs (AMD EPYC).", "r²SCAN+rVV10 relaxation of an electrode's bulk crystal in VASP (2 atoms): 164 s on 16 vCPUs (AMD EPYC).", "r²SCAN+rVV10 relaxation and single points of a molecule in VASP (2 atoms): 313 s on 16 vCPUs (AMD EPYC).", "search for an interface's structure with the learned potential PET-MAD, 4 runs (127 to 130 atoms): 603 to 804 s each on 32 vCPUs (AMD EPYC, Intel Xeon).", "first relaxation of a capacitor with the learned potential PET-MAD, 17 runs (163 to 202 atoms): 17 to 64 s each on 8 vCPUs (AMD EPYC, Intel Xeon).", "r²SCAN+rVV10 relaxation of a capacitor in VASP, with steps from PET-MAD, 18 runs (163 to 202 atoms): 1,225 to 7,729 s each on 32 vCPUs (AMD EPYC, Intel Xeon).", "r²SCAN+rVV10 single point of a capacitor in VASP, with Bader charges by critic2, 3 runs (199 to 202 atoms): 1,460 to 4,044 s each on 32 vCPUs (AMD EPYC).", "PBEsol, LDA, RPBE single points of a capacitor in VASP, 3 runs (199 to 202 atoms): 1,586 to 4,012 s each on 32 vCPUs (AMD EPYC, Intel Xeon).", "PBEsol single point of a capacitor in VASP, 3 runs (199 to 202 atoms): 1,359 to 1,467 s each on 32 vCPUs (AMD EPYC, Intel Xeon).", "r²SCAN+rVV10 single point of a capacitor with spin in VASP, 3 runs (199 to 202 atoms): 2,649 to 3,869 s each on 32 vCPUs (AMD EPYC, Intel Xeon).", "TASK single point of a capacitor in VASP, 3 runs (199 to 202 atoms): 1,656 to 2,915 s each on 32 vCPUs (AMD EPYC).", "r²SCAN+rVV10 band edges and Berry phase of a crystal that repeats the film's middle in VASP, 3 runs (12 atoms): 92 to 113 s each on 32 vCPUs (AMD EPYC)."]}